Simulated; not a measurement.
{"formula": "Sc2PdCuAl4", "space_group": "Amm2", "property": "plasma frequency and Fermi velocity", "method": {"name": "r²SCAN", "program": "The DFT code and BoltzTraP2 26.3.1", "known_error": "In our tests on 28 metals, its plasma frequencies missed the measured ones by 13% in the median and were mostly too high, most of all in the magnets Fe and FeSn, at 1.7 and 2.6 times the measured."}, "notes": ["BoltzTraP2 interpolated the bands from 684 irreducible k-points. The sums over the Fermi surface are at 300 K, without spin–orbit coupling. The plasma frequency is Drude's, unscreened. All electrons are taken to have one mean free path λ, which isn't calculated. Correlations that make electrons heavier are left out."], "values": {"plasma_frequency_eV": 3.21, "rms_fermi_velocity_1e5_m_per_s": 4.68, "resistivity_times_mean_free_path_1e-16_ohm_m2": 24.8, "lowest_plasma_frequency_eV": 2.12, "highest_plasma_frequency_eV": 3.79, "resistivity_times_mean_free_path_along_best_axis_1e-16_ohm_m2": 17.7, "resistivity_times_mean_free_path_along_worst_axis_1e-16_ohm_m2": 49.0}, "structure": {"cell": {"a": 6.65, "b": 4.149, "c": 9.713}, "sites": [["Sc", "2a", 0, 0, 0], ["Sc", "2b", 0.5, 0, 0.1454], ["Pd", "2a", 0, 0, 0.2805], ["Cu", "2b", 0.5, 0, 0.8655], ["Al", "4c", 0.2034, 0, 0.7114], ["Al", "4c", 0.3035, 0, 0.4349]], "relaxed_in": "r²SCAN", "starting_structure": "a calculated one from the Open Quantum Materials Database"}, "ground_state": {"method": "r²SCAN", "program": "dft", "energy_above_hull_meV_per_atom": 0, "magnetic_order": "none"}, "notes_on_the_results": {"notes": ["The plasma frequency is 3.79 eV along b, 3.47 along c and 2.12 along a, with a root mean square of 3.21. On their own k-mesh, these sums have 0.30 states per eV and atom at the Fermi level.", "The resistivity times λ is 17.7 × 10⁻¹⁶ Ω m² along b, 22.6 along c and 49.0 along a, with a harmonic mean of 24.8."]}, "run_times": {"this_property": ["r²SCAN single point with band energies (8 atoms, 320 k-points, bands at 108 k-points): 28 s on 4 vCPUs (AMD EPYC).", "r²SCAN single point with band energies, 4 runs (8 atoms, 320 k-points): from 13 s (bands at 684 k-points) to 21 s (bands at 320 k-points) on 16 vCPUs (AMD EPYC), summing to 68 s.", "BoltzTraP2, band interpolation and Boltzmann transport, 3 runs (8 atoms, 5 bands): from 5 s (108 irreducible k-points) to 6 s (684 irreducible k-points) on 4 vCPUs (AMD EPYC), summing to 17 s.", "Together these used 21 vCPU-minutes."]}}